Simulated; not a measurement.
{"title": "On bare Cr₂O₃(01-12), one Cr atom takes 2 CH₃COO", "sort": "removal by an acid", "process": "A model of a step in thermal atomic layer etching. Materials and reagents are varied systematically, so this pair needn't be a known or workable etch.", "surface": "bare Cr₂O₃(01-12). The reacting atom is one of the top Cr atoms, chosen for its low coordination. It starts with 5 O as neighbours.", "notation": "Each energy is that of its equation's right side less the left, so it's negative where energy is released. What isn't in square brackets is a gas.", "series": [{"series": "On oxides, a metal atom takes 2 CH₃COO", "what_changes": "the surface", "here": "bare Cr₂O₃(01-12)"}, {"series": "On bare Cr₂O₃(01-12), one Cr atom takes 2 of an anionic ligand", "what_changes": "the ligand", "here": "CH₃COO"}, {"series": "On bare Cr₂O₃(01-12), one Cr atom takes one CH₃COO after another", "what_changes": "their number", "here": 2}], "method": {"slab": "The slab was cut from the crystal, at r²SCAN+rVV10's lattice, as a stoichiometric and nonpolar one whose ending the learned potential PET-MAD chose. Both its sides were relaxed in r²SCAN+rVV10 before its lowest atoms were held. Its ions start in high spin, in an antiferromagnetic order. The searches for lower electronic states keep that order, and no Hubbard U is used. For this record DFT relaxed all but the 40 held atoms of the slab's 150 (Cr₆₀O₉₀), in a periodic cell of 11.22 by 11.79 Å at 86° (1.32 nm²) that is 30 Å high.", "dft": "Plane-wave PAW DFT in our DFT code, with a cutoff of 570 eV (around which the plane waves fade out), the Γ point alone, Gaussian smearing of 0.02 eV and a dipole correction. Each gas is one molecule in a box, at the same cutoff. Structures were converged on r²SCAN+rVV10's own forces, to 0.03 eV/Å unless a doubt says otherwise, by our optimiser, in which a learned potential only chooses the next point. Each energy is then a single point with a search for lower electronic states, magnetic ones included. The values in HSE06-D3(BJ), rev-vdW-DF2, RPBE and ωB97M-V are such single points on r²SCAN+rVV10's structures, and not those methods' own minima or saddles. RPBE has no dispersion term, so can put a state that dispersion binds, as it does a large adsorbed molecule, far too high.", "search": "Each changed surface was searched with the potential PET-MAD-S 1.6, learned from r²SCAN without spin, with D3(BJ) added, in 432 to 528 relaxations from random starts, short hot dynamics, ligands placed anew, hops of anions and hops of protons. That potential was shown Ga in place of Cr. The lowest forms were then annealed and ranked again by a second learned potential, for further starts. Only forms in which every ligand is whole and bonded to the reacting atom, and no other metal atom has moved by over 1.6 Å, were counted. Those counts include a deeper search, from new starts and with more moves of anions, for the surface with 1 CH₃COO on its Cr atom and 1 H on its O atoms and the surface with 2 CH₃COO on its Cr atom and 2 H on its O atoms. Molecules' shapes and spins were searched with the learned potential OrbMol-v2. DFT relaxed the lowest one or few of each, and its own lowest is given. A lower form may exist."}, "known_errors": ["This sort missed our check against whether acetylacetone etches oxide powders continuously, a little or not at all, which tests only an order. Over 9 cases, the energy of an atom's whole removal from one flat face in r²SCAN+rVV10 put 7 of 20 like pairs (35%) in the measured order, where the mark was 75% and chance gives 50%. So these energies alone don't tell which oxides an acid etches. No other acid was tested. Split afterwards, 4 of 6 pairs of one valence were right, but only 3 of the other 14. The likely reason is that these energies lack the entropy of the gas that is used up, and so favour a metal that takes more ligands.", "A search with twice the effort and another seed led DFT to a form of one of the changed surfaces over 0.1 eV lower in 11 of 46 repeated cases (by up to 1.33 eV). Those repeats were made without any deeper search. On halides, slabs with 1.5 to 2.1 times the atoms changed 12 cases' energies by 0.076 eV on average (2.1% of their mean size), and by at most 0.22. VASP, on the same structures and where it found the same total moments, changed 26 cases' energies by 0.035 eV on average (1.3% of their mean size), and by at most 0.18. A finer k-mesh changed 24 cases' energies by 0.007 eV on average (0.2% of their mean size), and by at most 0.08.", "With two or more ligands on the atom, one search alone can miss a far lower form. ", "Molecules and crystals passed our check of the changes between like cases, against measured or tabulated enthalpies, which include the vibrations that these energies lack. r²SCAN+rVV10's mean errors, with their shares of the enthalpies' mean size, were 0.17 eV (5%) for 19 sublimations of halides, 0.10 eV (9%) for 13 gaseous dimers and adducts, 0.31 eV (33%) for 9 gas reactions that each exchange two to four F for Cl (half of it from InF₃ alone) and 0.33 eV (35%) for 4 reactions that form gaseous acetylacetonates. In the first two groups its values mostly lie above the enthalpies. On r²SCAN+rVV10's structures the four shares were 4, 8, 50 and 52% in HSE06-D3(BJ); 11, 10, 39 and 46% in rev-vdW-DF2; 43, 42, 41 and 53% in RPBE; 4, 5, 35 and 24% in ωB97M-V.", "Energies are electronic ones, extrapolated to no smearing, with no zero-point, thermal or entropy terms and no spin–orbit coupling. They hold for this slab and coverage, and the slab's size wasn't varied for this case.", "These are differences between minima. No barrier was calculated, nor any decomposition of the ligands, and each gas is the one written molecule, though some would condense or form larger ones."], "values": [{"quantity": "energy to take up the last ligand from its acid", "definition": "[the surface with 1 CH₃COO on its Cr atom and 1 H on its O atoms] + CH₃COOH → [the surface with 2 CH₃COO on its Cr atom and 2 H on its O atoms]", "eV": {"r²SCAN+rVV10": -2.25, "HSE06-D3(BJ)": -2.11, "rev-vdW-DF2": -1.87, "RPBE": -0.87, "ωB97M-V": -2.31}, "agreement": "The 4 methods with dispersion agree on the sign, and span 0.44 eV, or 20% of r²SCAN+rVV10's value. RPBE, without dispersion, has the same sign as r²SCAN+rVV10."}], "notes": ["In the search for the surface with 2 CH₃COO on its Cr atom and 2 H on its O atoms, the learned potential met a form 0.74 eV below its own lowest, in which a ligand was no longer bonded to the reacting atom, and which DFT didn't calculate. That form was passed over, so the state may be metastable.", "With 2 CH₃COO, 1 of the surface's own O has changed site. That state's energy includes this, on which the methods can differ much."], "states": {"about": "All of these are r²SCAN+rVV10's, unless a key names another method. An atom's number is its place in the cell, and a bonded neighbour is any atom within about 1.3 times the sum of the covalent radii. Atoms' moments are Hirshfeld's. A slab's gap and edges are those of the whole thin slab at its k-points, surface states and underside included, so they aren't the material's own. The dipole is the whole cell's, and is positive where its positive end is on top. Numbers differ from state to state. Positions are those of the reacting atom, its ligands and their bonded neighbours, or of the atoms around a vacancy, with the vacuum along +z.", "each": [{"state": "the starting surface", "formula": "Cr₆₀O₉₀", "bonded_neighbours_Å": {"Cr60": "O133 1.88, O130 1.92, O131 1.94, O117 1.98, O127 2.04"}, "bonds_that_tie_it_to_the_surface_Å": {"Cr60": [1.88, 1.92, 1.94, 1.98, 2.04]}, "bader_charges_e": {"Cr60": 1.8}, "moments_muB": {"cell": 0.0, "Cr60": 2.66, "sizes on the other Cr": "2.56 to 2.66"}, "gap_eV": {"r²SCAN+rVV10": 1.7, "HSE06-D3(BJ)": 3.54}, "band_edges_from_the_vacuum_eV": {"r²SCAN+rVV10": {"highest_filled": -5.16, "lowest_empty": -3.45}, "HSE06-D3(BJ)": {"highest_filled": -6.39, "lowest_empty": -2.85}}, "dipole_e_Å": 0.0, "positions_Å": "Cr60 1.31 7.80 14.93; O117 2.99 8.68 14.37; O127 2.21 6.06 14.37; O130 0.54 7.76 13.18; O131 -0.12 6.57 15.38; O133 0.35 9.36 15.38"}, {"state": "the surface with 1 CH₃COO on its Cr atom and 1 H on its O atoms", "formula": "Cr₆₀C₂H₄O₉₂", "other_starts_relaxed_by_dft_lie_higher_by_eV": [0.0, 0.13, 0.33], "bonded_neighbours_Å": {"Cr60": "O133 1.91, O117 1.94, O151 1.99, O130 2.02, O127 2.03, O131 2.05", "H158": "O131 0.98"}, "bonds_that_tie_it_to_the_surface_Å": {"Cr60": [1.91, 1.94, 2.02, 2.03, 2.05]}, "ligands'_bonds_to_metal_atoms_Å": ["CH₃COO: O151–Cr60 1.99, O154–Cr57 2.04"], "rise_from_its_starting_place_Å": 0.1, "bader_charges_e": {"Cr60": 1.86, "O151": -1.23, "O154": -1.28, "sum over the ligands": -0.69}, "moments_muB": {"cell": 0.0, "Cr60": 2.64, "sizes on the other Cr": "2.55 to 2.66"}, "gap_eV": {"r²SCAN+rVV10": 1.44, "HSE06-D3(BJ)": 3.2}, "dipole_e_Å": 0.13}, {"state": "the surface with 2 CH₃COO on its Cr atom and 2 H on its O atoms", "formula": "Cr₆₀C₄H₈O₉₄", "other_starts_relaxed_by_dft_lie_higher_by_eV": [0.42, 0.57], "bonded_neighbours_Å": {"Cr60": "O117 1.89, O133 1.90, O159 1.96, O130 2.02, O127 2.06, O151 2.20", "H158": "O134 1.02", "H166": "O131 0.96"}, "bonds_that_tie_it_to_the_surface_Å": {"Cr60": [1.89, 1.9, 2.02, 2.06]}, "ligands'_bonds_to_metal_atoms_Å": ["CH₃COO: O151–Cr13 2.15, O151–Cr36 2.15, O151–Cr60 2.20, O154–Cr57 2.06", "CH₃COO: O159–Cr60 1.96, O162–Cr53 1.96"], "rise_from_its_starting_place_Å": 0.09, "bader_charges_e": {"Cr60": 1.85, "O151": -1.27, "O154": -1.23, "O159": -1.25, "O162": -1.23, "sum over the ligands": -1.34}, "moments_muB": {"cell": 0.0, "Cr60": 2.65, "sizes on the other Cr": "2.55 to 2.66"}, "gap_eV": {"r²SCAN+rVV10": 1.62, "HSE06-D3(BJ)": 3.42}, "band_edges_from_the_vacuum_eV": {"r²SCAN+rVV10": {"highest_filled": -4.69, "lowest_empty": -3.07}, "HSE06-D3(BJ)": {"highest_filled": -5.92, "lowest_empty": -2.51}}, "dipole_e_Å": 0.33, "positions_Å": "Cr13 0.37 5.79 13.61; Cr36 -2.13 6.55 15.08; Cr53 4.81 8.87 15.04; Cr57 2.31 4.23 15.00; Cr60 1.49 7.88 15.02; O117 3.00 8.70 14.25; O127 2.21 6.08 14.31; O130 0.55 7.74 13.24; O131 -2.89 7.24 16.71; O133 0.36 9.36 15.36; O134 6.77 8.89 15.46; O151 -0.05 6.43 15.62; C152 0.41 5.79 16.70; C153 -0.26 6.11 17.99; O154 1.35 4.99 16.66; H155 -1.16 5.49 18.06; H156 0.41 5.88 18.81; H157 -0.59 7.15 18.00; H158 7.18 8.22 16.10; O159 2.23 7.96 16.83; C160 3.14 8.64 17.40; C161 3.01 8.79 18.89; O162 4.13 9.19 16.85; H163 2.09 9.34 19.11; H164 2.91 7.80 19.34; H165 3.86 9.31 19.31; H166 -3.21 6.55 17.30"}, {"state": "CH₃COOH", "formula": "C₂H₄O₂", "bonded_neighbours_Å": {"H1": "O2 0.97"}, "bader_charges_e": {"H1": 0.59, "O5": -1.23}}]}, "run_times": ["r²SCAN+rVV10 relaxation in our DFT code, with the learned potential PET-MAD choosing the steps, 8 runs (150 to 166 atoms): 341 to 1,413 s each on 16 vCPUs (AMD EPYC, Intel Xeon).", "r²SCAN+rVV10 single point in our DFT code, with a search for lower electronic states, 8 runs (150 to 166 atoms): 132 to 597 s each on 16 vCPUs (AMD EPYC, AMD EPYC 9755, Intel Xeon, Intel Xeon 6975P-C).", "search for low forms with the learned potential PET-MAD and D3(BJ), 6 runs (152 to 166 atoms): 1,529 to 3,098 s each on 16 vCPUs (AMD EPYC, Intel Xeon).", "search for low forms with the learned potential PET-MAD and D3(BJ) (150 atoms): 2,952 s on 32 vCPUs (AMD EPYC).", "rev-vdW-DF2 single point in our DFT code, with a search for lower electronic states, 3 runs (150 to 166 atoms): 69 to 175 s each on 16 vCPUs (AMD EPYC, Intel Xeon 6975P-C).", "RPBE single point in our DFT code, with a search for lower electronic states, 3 runs (150 to 166 atoms): 64 to 187 s each on 16 vCPUs (AMD EPYC, Intel Xeon).", "HSE06-D3(BJ) single point in our DFT code, with a search for lower electronic states (150 atoms): 34 s on one H200.", "ωB97M-V single point in our DFT code, with a search for lower electronic states (150 atoms): 69 s on one H200.", "anneals by molecular dynamics, and relaxations with a learned potential, and not DFT, 2 runs (158 to 166 atoms): 70 to 127 s each on one shared H100.", "HSE06-D3(BJ) single point in our DFT code, with a search for lower electronic states, 2 runs (158 to 166 atoms): 30 to 34 s each on one H100.", "ωB97M-V single point in our DFT code, with a search for lower electronic states, 2 runs (158 to 166 atoms): 81 to 91 s each on one H100.", "search for a molecule's low forms with the learned potential OrbMol-v2 (8 atoms): 14 s on 8 vCPUs (Intel Xeon).", "r²SCAN+rVV10 relaxation of a molecule in our DFT code, with the learned potential OrbMol-v2 choosing the steps (8 atoms): 18 s on 16 vCPUs (AMD EPYC).", "r²SCAN+rVV10 single point of a molecule in our DFT code, with a search for lower electronic states (8 atoms): 40 s on 8 vCPUs (AMD EPYC).", "rev-vdW-DF2 single point of a molecule in our DFT code, with a search for lower electronic states (8 atoms): 25 s on 8 vCPUs (AMD EPYC).", "RPBE single point of a molecule in our DFT code, with a search for lower electronic states (8 atoms): 12 s on 8 vCPUs (AMD EPYC).", "HSE06-D3(BJ) single point of a molecule in our DFT code, with a search for lower electronic states (8 atoms): 28 s on 8 vCPUs (AMD EPYC).", "ωB97M-V single point of a molecule in our DFT code, with a search for lower electronic states (8 atoms): 117 s on 8 vCPUs (AMD EPYC)."]}